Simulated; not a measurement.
{"formula": "Li2MgIr", "space_group": "P-43m", "property": "surface energy and work function", "of": {"face": "(1 0 0)", "terminations": ["Li3Mg, with 2 Li at 1.42 Å beneath it as cut", "2 Li, with 2 Ir at 0.10 Å beneath it as cut"]}, "method": {"name": "r²SCAN on a slab", "program": "dft", "known_error": "In our r²SCAN tests, work functions were 0.2 eV too low on average and up to 0.7 (37 faces of 16 crystals), and five elements' mean surface energies within 21% of measurement; compounds' are untested."}, "notes": ["The surface stress is rough: in our test on one face of a metal, it went from 0.8 to 1.9 N/m with the mesh and the thickness.", "The cut breaks 26.4 Li–Ir (2.64 to 2.95 Å), 15.9 Li–Li (2.46 to 2.60 Å), 10.6 Li–Mg (2.74 to 3.08 Å), 5.3 Mg–Ir (2.67 Å) and 2.6 Mg–Mg (3.08 Å) bonds per nm², for the two new faces together.", "The slab's two sides differ, so its energy and stress are their means, and any pair of numbers is in the order of the terminations.", "The slab is bare and stoichiometric. A learned potential (PET-OMat) chose its cut and starting positions, from which r²SCAN relaxed it, with its middle held. A reconstruction may have been missed, and no other thickness was tried.", "The values leave out spin–orbit coupling."], "values": {"mean_surface_energy_J_per_m2": 1.12, "work_function_eV": [3.13, 3.57], "mean_tensile_surface_stress_averaged_over_directions_N_per_m": 1.1, "outer_atoms_move_out_from_slab_middle_A": [{"Li": {"least": 0.01, "greatest": 0.16}, "Mg": -0.08}, {"Li": 0.27}]}, "structure": {"cell": {"a": 6.151}, "sites": [["Li", "1a", 0, 0, 0], ["Li", "3d", 0.5, 0, 0], ["Li", "4e", 0.2308, 0.2308, 0.2308], ["Mg", "1b", 0.5, 0.5, 0.5], ["Mg", "3c", 0, 0.5, 0.5], ["Ir", "4e", 0.7526, 0.7526, 0.7526]], "relaxed_in": "r²SCAN", "starting_structure": "a calculated one from the Materials Project", "slab": {"atoms": 32, "thickness_A": 12.3, "surface_cell": {"a": 6.15, "b": 6.15, "gamma": 90.0}}}, "ground_state": {"method": "r²SCAN", "program": "dft", "energy_above_hull_meV_per_atom": 122, "magnetic_order": "none"}, "run_times": {"this_property": ["The learned potential PET-OMat, first guess at the structure, which DFT may not use (16 atoms): 7 s on 4 vCPUs (AMD EPYC).", "The learned potential PET-OMat, screening and relaxations of candidate slabs, 3 runs (at most 112 atoms): from 80 s (1 face) to 3.4 min (8 faces) on 16 vCPUs (AMD EPYC), summing to 6.2 min.", "r²SCAN relaxation in a fixed cell (48 atoms, 25 k-points, cell with vacuum, 4 steps): 2.2 min on 4 vCPUs (Intel Xeon Platinum 8375C).", "r²SCAN relaxation in a fixed cell, 4 runs (cell with vacuum): from 40 s (32 atoms, 36 k-points, 5 steps) to 3.7 min (96 atoms, 15 k-points, 4 steps) on 16 vCPUs, summing to 7.9 min.", "r²SCAN single point, 6 runs: from 35 s (48 atoms, 49 k-points, cell with vacuum) to 4.1 min (96 atoms, 28 k-points, cell with vacuum) on 16 vCPUs, summing to 11 min.", "r²SCAN single point, 4 runs: from 59 s (16 atoms, 891 k-points) to 12 min (32 atoms, 532 k-points) on 4 vCPUs (Intel Xeon 6975P-C), summing to 18 min.", "Together these used 8.1 vCPU-hours.", "These runs were for 5 cuts of its faces together."]}}